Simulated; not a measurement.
{"formula": "Sr2Be2SnO6", "space_group": "R-3m", "property": "Bader charges", "method": {"name": "r²SCAN, with Bader's analysis of the density", "program": "our DFT code", "known_error": "In our tests on over 100 crystals, our DFT code's and VASP's mean charges of an element differed by 0.01 e in the median, and by about 0.3 e at most, in perchlorates, where our DFT code's match a calculation with all the electrons."}, "notes": ["A Bader charge is not an oxidation state: in a salt it's usually smaller, and in an alloy it also counts how the atoms share the space.", "Our own script averages the atoms' charges, and gives any maximum of the density on a bond between two like atoms of a non-metal or metalloid to those atoms.", "The values leave out spin–orbit coupling.", "The remaining notes are on the crystal's structure and ground state.", "The gap in r²SCAN is typically 20 to 30% too narrow, by our tests."], "structure": {"cell": {"a": 5.394, "c": 15.979}, "sites": [["Sr", "6c", 0, 0, 0.2167], ["Be", "6c", 0, 0, 0.4144], ["Sn", "3a", 0, 0, 0], ["O", "18h", 0.1637, 0.8363, 0.5851]], "relaxed_in": "r²SCAN", "starting_structure": "a calculated one from the Alexandria database"}, "values": {"mean_charges_e": {"Sr": 1.63, "Be": 1.74, "Sn": 2.6, "O": -1.56}, "mean_basin_volumes_Å3": {"Sr": 16.5, "Be": 1.5, "Sn": 9.6, "O": 14.7}}, "ground_state": {"method": "r²SCAN", "program": "our DFT code", "energy_above_hull_meV_per_atom": 65, "magnetic_order": "none"}, "run_times": {"this_property": ["Our DFT code, r²SCAN single point with Bader charges (11 atoms, 320 k-points): 6 s on 4 vCPUs (AMD EPYC)."]}}